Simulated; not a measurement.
{"formula": "AgAuV2S4", "space_group": "P-3m1", "property": "a calculation that gave no result", "of": {"calculation": "a fit to the energies of spin orders", "settings": {"transition": "Néel"}}, "method": {"name": "a fit to the energies of spin orders, for the crystal as relaxed in r²SCAN", "program": "The DFT code for the ground state"}, "notes": ["The remaining notes are on the crystal's structure and ground state.", "r²SCAN can choose the wrong magnetic order, or give one to a crystal that really has none."], "caution": "Some of these results are doubtful; see the notes after them.", "structure": {"cell": {"a": 3.25, "c": 15.154}, "sites": [["Ag", "1a", 0, 0, 0], ["Au", "1b", 0, 0, 0.5], ["V", "2d", "1/3", "2/3", 0.2524], ["S", "2c", 0, 0, 0.1581], ["S", "2c", 0, 0, 0.3465]], "relaxed_in": "r²SCAN", "starting_structure": "a calculated one from the Open Quantum Materials Database"}, "ground_state": {"method": "r²SCAN", "program": "dft", "energy_above_hull_meV_per_atom": 4, "magnetic_order": "antiferromagnetic"}, "notes_on_the_results": {"notes": ["Those differ slightly, which adds to the error of any difference between the runs, and can by itself fail a check.", "The calculation in r²SCAN gave no ordering temperature. The couplings were to be fitted to the energies of collinear orders. 13 runs were made, in cells of up to 32 atoms, of which 9 are left out, for moments that changed their sizes or directions. The k-meshes have 35 to 80 points. The order's distortion, which is averaged out of the structure, is left out of these runs too. It lowers the calculated order, so the model can understate that order's stability and its ordering temperature. That leaves too few to fix the couplings, so there are no values. Spins that turn over or change size with their order don't follow a Heisenberg model.", "The remaining notes are on the crystal's structure and ground state.", "In its magnetic order, a distortion strains the crystal by up to 0.5% and shifts atoms by up to 0.04 Å, which is averaged out in the structure that is given.", "Calculated moments can open a gap as narrow as this crystal's in one that is really a metal, as r²SCAN's do in TaSe₂, though a real gap may also be wider."]}, "run_times": {"this_calculation": ["r²SCAN single point, 10 runs (spin-polarised): from 10 s (16 atoms, 80 k-points) to 25 s (32 atoms, 35 k-points) on 16 vCPUs (AMD EPYC), summing to 2.8 min.", "r²SCAN single point, 10 runs (spin-polarised): from 9 s (8 atoms, 162 k-points) to 37 s (16 atoms, 81 k-points) on 4 vCPUs, summing to 3.5 min.", "r²SCAN single point, 2 runs (32 atoms, 36 k-points, spin-polarised): 77 to 80 s each on 16 vCPUs (AMD EPYC).", "Together these used 1.7 vCPU-hours."]}}